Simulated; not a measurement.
{"formula": "Mg4RhPd3", "space_group": "R-3m", "property": "orbital make-up of the electronic states", "method": {"name": "r²SCAN, with Löwdin's projections of the states", "program": "our DFT code", "known_error": "In our tests on 61 crystals, our DFT code and VASP agreed within 0.05 eV on a centre and 1 point on a share nine times in ten, but another choice of orbitals often changes a share by 10 to 60% of itself, and typically moves a centre by 0.1 eV, or by 0.3 for an early metal's d and 0.7 for a metal's p."}, "notes": ["Our DFT code projects the states on free atoms' orbitals, made orthogonal by Löwdin's method, and our own script averages over energy, so counts and shares are approximate.", "A shell's centre is the mean energy of the middle 80% of its filled states, over all its element's atoms, and its marks are the means around their 10% and 90% points. Its count includes its share of the bonds, so a formally empty shell has one too.", "Energies are from the Fermi level, and states are counted down to −12 eV. A shell may have gaps between its marks, so its centre is a mean and needn't be a level. Weight in a distant band can pull a mark far out, and the centre too.", "Densities of states are of both spins, and are converged to about 5%, except beside narrow peaks and in dips. Those at the Fermi level are averaged over about 0.1 eV, so beside a steep edge they take in its tail."], "caution": "Some of these results are doubtful; see the notes after them.", "structure": {"cell": {"a": 4.429, "c": 21.656}, "sites": [["Mg", "6c", 0, 0, 0.1235], ["Mg", "6c", 0, 0, 0.3736], ["Rh", "3a", 0, 0, 0], ["Pd", "3b", 0, 0, 0.5], ["Pd", "6c", 0, 0, 0.2493]], "relaxed_in": "r²SCAN", "starting_structure": "a calculated one from the Alexandria database"}, "values": {"filled_shells": {"Rh 4d": {"electrons_per_atom": 9.0, "centre_eV": -2.13, "lower_mark_eV": -3.9, "upper_mark_eV": -1.2}, "Pd 4d": {"electrons_per_atom": 9.6, "centre_eV": -3.43, "lower_mark_eV": -4.6, "upper_mark_eV": -2.2}}, "states_at_the_fermi_level_per_eV_per_atom": 0.23, "mean_states_per_eV_per_atom_in_ranges_from_the_fermi_level": {"−1.5 to 0 eV": 0.35, "−0.3 to 0 eV": 0.16, "0 to 0.3 eV": 0.39, "0 to 1.5 eV": 0.35}, "shares_at_the_fermi_level_percent": {"Pd 4d": 17, "Rh 4d": 12, "the rest": 71}, "states_at_the_fermi_level_per_eV_per_atom_of_its_element": {"Rh 4d": 0.23, "Pd 4d": 0.1}}, "ground_state": {"method": "r²SCAN", "program": "our DFT code", "energy_above_hull_meV_per_atom": 2, "magnetic_order": "none"}, "notes_on_the_results": {"notes": ["Within 1.5 eV of the Fermi level the density of states, per eV and atom and averaged over about 0.1 eV, is highest (0.76) at the lower end of that range. Within 1.5 eV of the Fermi level it is lowest (0.16) at −0.20 eV.", "The rest of the states lies in shells that aren't named, such as most elements' outer s, or in no orbital, as between the atoms. At the Fermi level it is so large that the named shells are a poor description. Most metals' empty p shells aren't projected on, so their neighbours' counts and shares take in part of that weight."]}, "run_times": {"this_property": ["Our DFT code, r²SCAN single point with density of states (8 atoms, 10×10×10 k-mesh, 17×17×17 k-mesh for the density of states): 19 s on 16 vCPUs (AMD EPYC)."]}}